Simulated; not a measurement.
{"series": "The residual resistivity of Ir (fcc) with I on sites of Ir", "what_changes": "their number", "about": "These values are gathered from the members' own records, and the series may have further members that aren't given here. A pair of members is compared in the methods that have both. The methods disagree on it if two put it in opposite orders, each by more than any stated margin, and it's otherwise too close to tell if one is within that margin. Signs are counted likewise. A percentage is null where the mean size is within the margin. Agreement between methods doesn't show that they're right.", "quantities": [{"quantity": "the residual resistivity, in µΩ·cm", "methods_and_checks": ["The Kubo–Greenwood formula on plane-wave DFT in VASP, with our own extrapolation from an added scattering rate η to none, in three random supercells of about 200 sites, with their atoms at rest after relaxations by a learned potential and then PBEsol. The cells' scatter leaves a value unsure by several per cent or more, in all the methods alike, so close members' order is unsure. We didn't calculate whether a crystal would hold so much disorder. We compared about 680 of our results with about 3 defects for each 100 sites, in PBEsol, with the dilute limit by another method and program, which they needn't match exactly. In hosts with ample carriers, about 530 defects with no spin gave a median of 0.99 times that limit, with four fifths between 0.78 and 1.22 times, and all between 0.3 and 2.5. Another 70 weak scatterers, whose limit is under 5 µΩ·cm, gave 0.8 to 2.3 times, and 34 that were run with spin 0.2 to 1.9. In semimetals and other hosts with few carriers, 46 gave 0.1 to 3.3 times. That leaves out the cases that we call unresolved and ten whose guests lay in another place, and no larger amount was compared. The functionals share these errors, so their spread is no bound on them. This method narrowly passed its lab check on crystals. r²SCAN (or PBEsol, for three with moments) was off by a factor of 1.32 on average, where our limit for passing is 1.35, against the measured residual resistivities of 21 crystals with 2 to 26% of vacancies or solutes. It gave 0.6 to 1.3 times the measured value, but 3.5 times for one nitride whose perfect crystal is unstable. It put in the right order all ten pairs that differ only in amount, and whose measured values differ by over 20%. None had interstitials or exchanged atoms, and none was of NiAl, TiN, Ru, Mo, Rh or Ir."], "members": [{"member": "2.9 for each 100 of all its sites", "r²SCAN": 15.8, "PBEsol": 15.7, "LDA": 15.6}, {"member": "5.8 for each 100 of all its sites", "r²SCAN": 30.6, "PBEsol": 30.0, "LDA": 29.8}], "agreement": {"margin": 2.0, "all methods": {"on_each_member's_sign": {"agree": 2, "disagree": 0}, "on_each_pair's_order": {"agree": 1, "disagree": 0}}, "PBEsol against r²SCAN": {"on_each_member's_sign": {"agree": 2, "disagree": 0}, "on_each_pair's_order": {"agree": 1, "disagree": 0}, "mean_difference": -0.35, "mean_absolute_difference_as_percent_of_the_mean_size": 1.5, "mean_absolute_difference_in_changes_between_members_as_percent_of_their_mean_size": 3.4}, "LDA against r²SCAN": {"on_each_member's_sign": {"agree": 2, "disagree": 0}, "on_each_pair's_order": {"agree": 1, "disagree": 0}, "mean_difference": -0.5, "mean_absolute_difference_as_percent_of_the_mean_size": 2.2, "mean_absolute_difference_in_changes_between_members_as_percent_of_their_mean_size": 4.1}}}]}